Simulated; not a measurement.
{"formula": "UNiP2", "space_group": "I4/mmm", "property": "magnetic ground state among collinear orders", "method": {"name": "r²SCAN", "program": "dft", "known_error": "On compounds of Ce, Yb and the actinides in our tests, it told rightly whether a magnet has a net moment or is an antiferromagnet in 29 of 41, and gave moments to 30 of 43 that have no magnetic order. Its competing phases and elements may have used any of our builds. Put on one zero, their energies agreed within 0.13 meV per atom in nine of ten, but about one magnetic run in fifty ended in another state."}, "notes": ["The moments are spins alone, and a site's is that within a sphere whose radius is about 0.4 of its atom's shortest bond.", "A label such as P1 counts that element's sites, in the structure's order.", "The values with spin–orbit coupling rest on a further run, with no atom moved and the spins started along c. All the others leave it out. A small change in an actinide's spin doesn't show that the coupling matters little.", "The polarisation is averaged over about 0.1 eV.", "Moments that are too large can reverse the polarisation's sign, as they do in iron.", "A partly filled 5f shell has several states in r²SCAN, and a calculation can end in one that is up to 0.1 eV per atom above the lowest, with another gap and another ranking of the magnetic orders. In our tests, r²SCAN's volumes for metals with moments on uranium ran from 4% too small to 7% too large.", "The moments on uranium are the spins alone, without the orbital moment, which opposes the spin and is usually as large or larger. The real moments on uranium, and their order, may be quite different, and in many such metals they vanish.", "In our tests r²SCAN made most magnetic metals' net moments too large, a few by over half. A weak moment can be several times too large, and even a large one may not be real.", "DFT can miss strong correlation in the 5f bands of uranium, so the real states at the Fermi level may be quite different."], "caution": "Some of these results are doubtful; see the notes after them.", "values": {"magnetic_order": "ferrimagnetic", "kind_of_order_is_decided_in_this_method": false, "net_moment_μB_per_formula_unit": 1.53, "magnetisation_T": 0.28, "site_moments_μB": {"U": 1.86, "Ni": -0.47, "P1": -0.06, "P2": -0.08}, "spin_polarisation_at_fermi_level_percent": 59, "with_spin_orbit": {"sizes_of_spin_moments_μB": {"U": 1.64, "Ni": 0.43}, "net_spin_moment_μB_per_formula_unit": 1.35}, "without_it_on_the_same_k_points": {"sizes_of_spin_moments_μB": {"U": 1.85, "Ni": 0.47}, "net_spin_moment_μB_per_formula_unit": 1.51}, "list_of_orders": [{"order": "parallel spins on U with Ni opposed", "energy_meV_per_magnetic_atom": 0}, {"order": "spins opposed in none of the U–U pairs at 3.71 Å, none at 4.29 Å and all at 5.75 Å", "energy_meV_per_magnetic_atom": 2.4}, {"order": "spins opposed in none of the U–U pairs at 3.71 Å, all at 4.29 Å and none at 5.75 Å", "energy_meV_per_magnetic_atom": 37}, {"order": "spins opposed in half of the U–U pairs at 3.71 Å, none at 4.29 Å and 1/4 at 5.75 Å", "energy_meV_per_magnetic_atom": 46}, {"order": "spins opposed in all of the U–U pairs at 3.71 Å, none at 4.29 Å and half at 5.75 Å", "energy_meV_per_magnetic_atom": 87}]}, "structure": {"cell": {"a": 3.711, "c": 18.806}, "sites": [["U", "4e", 0, 0, 0.1141], ["Ni", "4d", 0, 0.5, 0.25], ["P", "4c", 0, 0.5, 0], ["P", "4e", 0, 0, 0.3214]], "relaxed_in": "r²SCAN", "starting_structure": "a calculated one from the Alexandria database"}, "ground_state": {"method": "r²SCAN", "program": "dft", "energy_above_hull_meV_per_atom": 43}, "notes_on_the_results": {"notes": ["By their coarse meshes of k-points, the list's energies can be several meV off.", "Another structure of this formula, one from the Materials Project in space group Pmm2, lies 12 meV per atom below the crystal.", "The magnetic order is undecided, since the lowest states are too close to rank with confidence. One of them has a net moment of 0.3 μB per formula unit, and the values are for another.", "This is the lowest state found from 11 collinear starts. The list's distances and energies, per U, are from rougher runs with fewer k-points, on the structure relaxed from parallel spins. With the two compared states relaxed and with the full k-points, the best other state whose large spins aren't parallel lies 1.6 meV per U higher. The list leaves out further states, from +56 up.", "Spin–orbit coupling takes the ground state's density of states at the Fermi level from 0.50 to 0.65 per eV per atom. So large a change may come from a sharp peak, and is then unreliable."]}}